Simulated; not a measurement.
{"formula": "C11H10Cl2N2NiO", "space_group": "P-1", "property": "orbital make-up of the electronic states", "method": {"name": "r²SCAN+rVV10, with Löwdin's projections of the states", "program": "our DFT code", "known_error": "In our tests on 61 crystals, our DFT code and VASP agreed within 0.05 eV on a centre and 1 point on a share nine times in ten, but another choice of orbitals often changes a share by 10 to 60% of itself, and typically moves a centre by 0.1 eV, or by 0.3 for an early metal's d and 0.7 for a metal's p."}, "notes": ["Our DFT code projects the states on free atoms' orbitals, made orthogonal by Löwdin's method, and our own script averages over energy, so counts and shares are approximate.", "A shell's centre is the mean energy of the middle 80% of its filled states, over all its element's atoms, and its marks are the means around their 10% and 90% points. Its count includes its share of the bonds, so a formally empty shell has one too.", "Energies are from the valence-band top, and states are counted down to −12 eV. A shell may have gaps between its marks, so its centre is a mean and needn't be a level. Weight in a distant band can pull a mark far out, and the centre too.", "The shares of the highest filled and the lowest empty state are means over any states that are degenerate with them. Those within 0.3 eV can differ, since a flatter band nearby can outweigh that state.", "The rest of the states lies in shells that aren't named, such as most elements' outer s, or in no orbital, as between the atoms. Most metals' empty p shells aren't projected on, so their neighbours' counts and shares take in part of that weight.", "The remaining notes are on the crystal's structure and ground state.", "Without a U, the gap in r²SCAN+rVV10 of a compound with moments on an open d shell can be several times too narrow.", "r²SCAN+rVV10 can choose the wrong magnetic order, or give one to a crystal that really has none."], "caution": "Some of these results are doubtful; see the notes after them.", "values": {"filled_shells": {"N 2p": {"electrons_per_atom": 3.5, "centre_eV": -5.26, "lower_mark_eV": -9.7, "upper_mark_eV": -2.0}, "H 1s": {"electrons_per_atom": 0.7, "centre_eV": -6.45, "lower_mark_eV": -10.0, "upper_mark_eV": -3.8}, "Ni 3d": {"electrons_per_atom": 8.3, "centre_eV": -2.22, "lower_mark_eV": -4.5, "upper_mark_eV": -0.7}, "C 2p": {"electrons_per_atom": 2.7, "centre_eV": -5.47, "lower_mark_eV": -9.7, "upper_mark_eV": -1.5}, "O 2p": {"electrons_per_atom": 4.1, "centre_eV": -5.59, "lower_mark_eV": -9.7, "upper_mark_eV": -2.3}, "Cl 3p": {"electrons_per_atom": 5.6, "centre_eV": -2.29, "lower_mark_eV": -4.2, "upper_mark_eV": -0.9}}, "shares_within_0.3_eV_of_the_valence_band_top_percent": {"C 2p": 65, "Cl 3p": 13, "Ni 3d": 11, "N 2p": 8, "H 1s": 2, "the rest": 3}, "shares_within_0.3_eV_of_the_conduction_band_bottom_percent": {"Ni 3d": 64, "C 2p": 12, "Cl 3p": 10, "N 2p": 8, "the rest": 6}, "shares_of_the_highest_filled_state_percent": {"C 2p": 70, "Cl 3p": 14, "Ni 3d": 7, "N 2p": 6, "H 1s": 1, "the rest": 1}, "shares_of_the_lowest_empty_state_percent": {"Ni 3d": 63, "C 2p": 14, "Cl 3p": 9, "N 2p": 8, "the rest": 6}, "other_spins_edge_below_the_valence_band_top_eV": 0.1, "other_spins_edge_above_the_conduction_band_bottom_eV": 0.53, "top_and_bottom_have_opposite_spins": true}, "structure": {"cell": {"a": 7.794, "b": 8.738, "c": 9.658, "alpha": 75.39, "beta": 70.25, "gamma": 70.27}, "sites": [["N", "2i", 0.004, 0.1753, 0.139], ["N", "2i", 0.208, 0.1152, 0.8696], ["H", "2i", 0.037, 0.8783, 0.6345], ["H", "2i", 0.0121, 0.3067, 0.7798], ["H", "2i", 0.1804, 0.3443, 0.2784], ["H", "2i", 0.2447, 0.0481, 0.4587], ["H", "2i", 0.2802, 0.5295, 0.0492], ["H", "2i", 0.2273, 0.5574, 0.4191], ["H", "2i", 0.3393, 0.656, 0.5783], ["H", "2i", 0.3653, 0.9517, 0.7183], ["H", "2i", 0.4593, 0.4704, 0.7912], ["H", "2i", 0.4783, 0.087, 0.7317], ["Ni", "2i", 0.264, 1.0113, 0.0674], ["C", "2i", 0.064, 0.7302, 0.9754], ["C", "2i", 0.0954, 0.7977, 0.7228], ["C", "2i", 0.0549, 0.2326, 0.8777], ["C", "2i", 0.2311, 0.6032, 0.9543], ["C", "2i", 0.2166, 0.3185, 0.3817], ["C", "2i", 0.2641, 0.6727, 0.6928], ["C", "2i", 0.2509, 0.1633, 0.4759], ["C", "2i", 0.2402, 0.4272, 0.4473], ["C", "2i", 0.3317, 0.5722, 0.8103], ["C", "2i", 0.294, 0.188, 0.5922], ["C", "2i", 0.3433, 0.0799, 0.7256], ["O", "2i", 0.289, 0.35, 0.5754], ["Cl", "2i", 0.2277, 0.8418, 0.2907], ["Cl", "2i", 0.4479, 0.1836, 0.0415]], "relaxed_in": "r²SCAN+rVV10", "starting_structure": "a measured one from the Crystallography Open Database"}, "ground_state": {"method": "r²SCAN+rVV10", "program": "our DFT code", "energy_above_hull_meV_per_atom": 270, "magnetic_order": "ferromagnetic", "kind_of_order_is_decided_in_this_method": false}, "notes_on_the_results": {"notes": ["What a shell has below the lowest energy that is counted, as in the 2s bands of N, O and F, is left out, so its count can be short. That limit may run through a band here, so the marks and centres of H 1s may depend on it.", "The remaining notes are on the crystal's structure and ground state.", "Its volume ends 6% smaller than in the measured structure from which it began. The calculation leaves out thermal and zero-point expansion.", "The magnetic order is undecided, since the lowest states are too close to rank with confidence.", "The gap depends on the order: in r²SCAN+rVV10 and on the same k-points, another state, with opposed spins and no net moment, has a gap that is 0.09 eV wider."]}, "run_times": {"this_property": ["Our DFT code, r²SCAN+rVV10 single point with density of states (54 atoms, 36 k-points, 392-point k-mesh for the density of states, spin-polarised): 12 min on 16 vCPUs (Intel Xeon)."]}}